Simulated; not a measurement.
{"formula": "BaGa2O4", "space_group": "P6_322", "property": "effective masses", "method": {"name": "r²SCAN without spin–orbit coupling or phonons, as the bare bands' conductivity masses, averaged over each edge's carriers at 300 K", "program": "The DFT code and BoltzTraP2 26.3.1", "known_error": "We have no test on bands as narrow as its holes', whose masses depend strongly on the functional, and whose real carriers often hop as small polarons, while in our tests the electrons' masses of 12 semiconductors were 8% off HSE06's."}, "notes": ["A carrier's mass is the harmonic mean over directions.", "The distance to the next band is the least at one k-point, among the states within 0.1 eV of the edge.", "The remaining notes are on the crystal's structure and ground state.", "The gap in r²SCAN is typically 20 to 30% too narrow, by our tests."], "structure": {"cell": {"a": 5.311, "c": 9.127}, "sites": [["Ba", "2b", 0, 0, 0.25], ["Ga", "4f", "1/3", "2/3", 0.0502], ["O", "2c", "1/3", "2/3", 0.25], ["O", "6g", 0.3314, 0, 0]], "relaxed_in": "r²SCAN", "starting_structure": "a calculated one from the Open Quantum Materials Database"}, "values": {"electron_mass_mₑ": 0.39, "electron_masses_by_direction_mₑ": {"in the ab plane": 0.37, "along c": 0.44}, "electron_density_of_states_mass_mₑ": 0.39, "effective_density_of_conduction_states_at_300_K_per_cm3": 6e+18, "conduction_bottom_at": "Γ", "distance_to_the_next_conduction_band_eV": 1.61, "hole_mass_mₑ": 6.5, "hole_masses_by_direction_mₑ": {"in the ab plane": 18, "along c": 2.8}, "hole_density_of_states_mass_mₑ": 18, "effective_density_of_valence_states_at_300_K_per_cm3": 2e+21, "valence_top_at": "Γ", "distance_to_the_next_valence_band_eV": 0.0}, "ground_state": {"method": "r²SCAN", "program": "dft", "energy_above_hull_meV_per_atom": 29, "magnetic_order": "none"}, "notes_on_the_results": {"notes": ["The remaining notes are on the crystal's structure and ground state.", "The crystal lies 29 meV per atom above another structure of this formula, one built by analogy with a form of BaFe₂O₄, in space group Cmc2_1."]}, "run_times": {"this_property": ["r²SCAN single point with band energies, 2 runs (14 atoms, 75 k-points): 14 s (bands at 16 k-points) and 17 s (bands at 30 k-points) on 4 vCPUs (AMD EPYC).", "r²SCAN single point with band energies, 4 runs (14 atoms, 75 k-points): from 12 s (bands at 154 k-points) to 34 s (bands at 320 k-points) on 16 vCPUs (AMD EPYC), summing to 88 s.", "BoltzTraP2, band interpolation and Boltzmann transport (14 atoms, 10 bands, 413 irreducible k-points): 34 s on 4 vCPUs (AMD EPYC).", "Together these used 28 vCPU-minutes."]}}